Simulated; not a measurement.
{"formula": "NaAg2Cl4", "space_group": "Imma", "property": "plasma frequency and Fermi velocity", "method": {"name": "r²SCAN+rVV10", "program": "The DFT code and BoltzTraP2 26.3.1", "known_error": "In our tests on 28 metals, its plasma frequencies missed the measured ones by 13% in the median and were mostly too high, most of all in the magnets Fe and FeSn, at 1.7 and 2.6 times the measured."}, "notes": ["BoltzTraP2 interpolated the bands from 125 irreducible k-points. The sums over the Fermi surface are at 300 K, without spin–orbit coupling. The plasma frequency is Drude's, unscreened. All electrons are taken to have one mean free path λ, which isn't calculated. Correlations that make electrons heavier are left out."], "caution": "The crystal's structure or ground state is in some doubt; see the notes after the results.", "values": {"plasma_frequency_eV": 1.97, "rms_fermi_velocity_1e5_m_per_s": 2.66, "resistivity_times_mean_free_path_1e-16_ohm_m2": 37.3, "lowest_plasma_frequency_eV": 1.44, "highest_plasma_frequency_eV": 2.71, "resistivity_times_mean_free_path_along_best_axis_1e-16_ohm_m2": 21.3, "resistivity_times_mean_free_path_along_worst_axis_1e-16_ohm_m2": 64.6}, "structure": {"cell": {"a": 7.884, "b": 8.525, "c": 9.034}, "sites": [["Na", "4a", 0, 0, 0], ["Ag", "4c", 0.25, 0.25, 0.25], ["Ag", "4e", 0, 0.25, 0.695], ["Cl", "8h", 0, 0.041, 0.2924], ["Cl", "8i", 0.2178, 0.25, -0.0413]], "relaxed_in": "r²SCAN+rVV10", "starting_structure": "a calculated one from the Alexandria database"}, "ground_state": {"method": "r²SCAN+rVV10", "program": "dft", "energy_above_hull_meV_per_atom": 25, "magnetic_order": "none"}, "notes_on_the_results": {"notes": ["The plasma frequency is 2.71 eV along b, 1.49 along a and 1.44 along c, with a root mean square of 1.97. On their own k-mesh, these sums have 0.45 states per eV and atom at the Fermi level.", "The resistivity times λ is 21.3 × 10⁻¹⁶ Ω m² along b, 55.2 along c and 64.6 along a, with a harmonic mean of 37.3.", "The remaining notes are on the crystal's structure and ground state.", "The crystal's relaxation moved far from the starting structure.", "By the formula's charges, there are holes on its Ag or its anions, which r²SCAN+rVV10 may spread too far. So the real crystal may have moments or a gap, as most other salts with such holes do in our calculations."]}, "run_times": {"this_property": ["r²SCAN+rVV10 single point with band energies, 3 runs (14 atoms, 192 k-points): from 13 s (bands at 51 k-points) to 37 s (bands at 320 k-points) on 16 vCPUs (Intel Xeon), summing to 72 s.", "BoltzTraP2, band interpolation and Boltzmann transport, 2 runs (14 atoms, 5 bands): 3 s (51 irreducible k-points) and 4 s (125 irreducible k-points) on 4 vCPUs (AMD EPYC).", "Together these used 20 vCPU-minutes."]}}